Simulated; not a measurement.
{"formula": "YPd2Ga3", "space_group": "Cmcm", "property": "orbital make-up of the electronic states", "method": {"name": "r²SCAN, with Löwdin's projections of the states", "program": "our DFT code", "known_error": "In our tests on 61 crystals, our DFT code and VASP agreed within 0.05 eV on a centre and 1 point on a share nine times in ten, but another choice of orbitals often changes a share by 10 to 60% of itself, and typically moves a centre by 0.1 eV, or by 0.3 for an early metal's d and 0.7 for a metal's p."}, "notes": ["Our DFT code projects the states on free atoms' orbitals, made orthogonal by Löwdin's method, and our own script averages over energy, so counts and shares are approximate.", "A shell's centre is the mean energy of the middle 80% of its filled states, over all its element's atoms, and its marks are the means around their 10% and 90% points. Its count includes its share of the bonds, so a formally empty shell has one too.", "Energies are from the Fermi level, and states are counted down to −12 eV, or −17 for Y 4d, Ga 4s and Ga 4p. A shell may have gaps between its marks, so its centre is a mean and needn't be a level. Weight in a distant band can pull a mark far out, and the centre too.", "Densities of states are of both spins, and are converged to about 5%, except beside narrow peaks and in dips. Those at the Fermi level are averaged over about 0.1 eV, so beside a steep edge they take in its tail.", "The rest of the states lies in shells that aren't named, such as most elements' outer s, or in no orbital, as between the atoms. Most metals' empty p shells aren't projected on, so their neighbours' counts and shares take in part of that weight.", "The d shell of Y is wide enough to take in part of the neighbours' states, so its weight in the filled states and at the Fermi level can be too high."], "values": {"filled_shells": {"Y 4d": {"electrons_per_atom": 1.9, "centre_eV": -2.49, "lower_mark_eV": -6.9, "upper_mark_eV": -0.3}, "Pd 4d": {"electrons_per_atom": 9.2, "centre_eV": -3.74, "lower_mark_eV": -5.4, "upper_mark_eV": -2.2}, "Ga 4s": {"electrons_per_atom": 1.1, "centre_eV": -6.99, "lower_mark_eV": -9.8, "upper_mark_eV": -2.2}, "Ga 4p": {"electrons_per_atom": 2.2, "centre_eV": -3.5, "lower_mark_eV": -7.7, "upper_mark_eV": -0.6}}, "states_at_the_fermi_level_per_eV_per_atom": 0.51, "mean_states_per_eV_per_atom_in_ranges_from_the_fermi_level": {"−1.5 to 0 eV": 0.43, "−0.3 to 0 eV": 0.47, "0 to 0.3 eV": 0.45, "0 to 1.5 eV": 0.38}, "shares_at_the_fermi_level_percent": {"Ga 4p": 38, "Y 4d": 26, "Pd 4d": 25, "Ga 4s": 5, "the rest": 6}, "states_at_the_fermi_level_per_eV_per_atom_of_its_element": {"Y 4d": 0.8, "Pd 4d": 0.39, "Ga 4s": 0.046, "Ga 4p": 0.38}}, "structure": {"cell": {"a": 9.379, "b": 8, "c": 5.671}, "sites": [["Y", "4c", 0, 0.156, 0.25], ["Pd", "8e", 0.2754, 0, 0], ["Ga", "4c", 0, 0.5271, 0.25], ["Ga", "8g", 0.1538, 0.7859, 0.25]], "relaxed_in": "r²SCAN", "starting_structure": "a calculated one from the Alexandria database"}, "ground_state": {"method": "r²SCAN", "program": "our DFT code", "energy_above_hull_meV_per_atom": 85, "magnetic_order": "none"}, "notes_on_the_results": {"notes": ["Within 1.5 eV of the Fermi level the density of states, per eV and atom and averaged over about 0.1 eV, is highest (0.53) at −1.30 eV. Within 1.5 eV of the Fermi level it is lowest (0.28) at +0.90 eV.", "The remaining notes are on the crystal's structure and ground state.", "Another structure of this formula, one built by analogy with a form of CePd₂Ga₃, in space group P6/mmm, lies 78 meV per atom below the crystal."]}, "run_times": {"this_property": ["Our DFT code, r²SCAN single point with density of states (12 atoms, 6×6×6 k-mesh, 1,452-point k-mesh for the density of states): 77 s on 16 vCPUs (Intel Xeon)."]}}